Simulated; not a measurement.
{"formula": "Sc4Ir7Ga6", "space_group": "Im-3m", "property": "optical response and colour of a metal", "method": {"name": "r²SCAN", "program": "dft", "known_error": "In our tests on 21 metals, its reflectance near 633 nm missed the measured one by 4 percentage points in the median, but by 19 to 28 in copper, TiN and AuAl₂, and in an earlier test by 38 in VN."}, "notes": ["The spectrum is that of independent particles, without local fields or spin–orbit coupling. The free electrons' damping isn't calculated, but taken as 0.1 eV. The transitions between bands are smeared by 0.1 eV, and their lifetimes, which would smooth peaks and dips, are left out.", "A reflectance is a flat surface's at normal incidence, and the colour is that of its mirror reflection in daylight. They and ε are means over polarisations. The film is free-standing and has that mean ε, and the sunlight is AM1.5G. The sphere is far smaller than the wavelength, and a value for a range is a mean over photon energy. The dip is the lowest clear local minimum from 390 to 750 nm, and its place is only rough.", "The lowest plasmon is taken as the first energy at which ε₁ rises through zero with an ε₂ under 2, or under 5 if that zero is sharp. The strongest peak of energy loss can lie far higher. Over 8 eV ε₁ often grazes zero, so the plasmon can be many eV wide, and another zero could have counted. Its energy hasn't been tested against measurement."], "values": {"unscreened_plasma_energy_of_free_electrons_eV": 2.71, "lowest_plasmon_eV": 15.72, "interband_onset_eV": null, "reflectance_percent": {"450 nm": 60, "550 nm": 48, "633 nm": 40, "650 nm": 39}, "permittivity_at_633_nm": {"ε1": 11, "ε2": 12}, "dip_in_reflectance": {"wavelength_nm": 650, "reflectance_percent": 39}, "interband_ε2": {"0.5 eV": 99, "0.75 eV": 66, "1 eV": 32, "1.25 eV": 20, "1.5 eV": 14, "2 eV": 12, "3 eV": 18, "5 eV": 7.7}, "colour_CIELAB": {"L*": 74, "a*": -2, "b*": -11, "C*": 11}, "sunlight_absorbed_by_an_opaque_piece_percent": 46, "daylight_through_a_10_nm_film_percent": 23, "absorption_of_a_small_sphere_in_water_um2_per_um3": {"400 to 700 nm": 9.5, "700 to 1350 nm": 7.0}, "mean_interband_ε2_from_800_to_2500_nm": 43}, "structure": {"cell": {"a": 8.15}, "sites": [["Sc", "8c", 0.25, 0.25, 0.25], ["Ir", "2a", 0, 0, 0], ["Ir", "12d", 0.25, 0, 0.5], ["Ga", "12e", 0.3083, 0, 0]], "relaxed_in": "r²SCAN", "starting_structure": "a calculated one from the Alexandria database"}, "ground_state": {"method": "r²SCAN", "program": "dft", "energy_above_hull_meV_per_atom": 13, "magnetic_order": "none"}, "notes_on_the_results": {"notes": ["The mean ε₁ first rises through zero at 0.28 eV, but with an ε₂ of 105 that is too damped to count as a plasmon. The lowest zero that is sharp, or has little loss, is the plasmon at 15.72 eV.", "Up to 8 eV, the mean ε₂ of the transitions between bands has local peaks of 100 at 0.5 eV and 30 at 2.7 eV. It is already over 1 at 0.3 eV, the lowest energy that is looked at, so no onset is given. A clear window, in which it stays under 1 just above the plasmon, is looked for only where the plasmon lies under 5 eV.", "Between 0.5 and 5 eV, a small sphere of it in water absorbs with its most prominent peak at 1.44 eV, where its cross-section for each volume is 10 μm² per μm³ and ε is 0.10 + 15i. By 5 eV that cross-section has risen further, to 66. The sphere's plasmon needs ε₁ near −3.5 and a small ε₂."]}, "run_times": {"this_property": ["r²SCAN single point with independent-particle optics (17 atoms, 6×6×6 k-mesh, 259 bands, k·p interpolation between the k-points): 1.9 min on 4 vCPUs (AMD EPYC)."]}}